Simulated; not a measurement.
{"formula": "Mg14InBi", "space_group": "P-6m2", "property": "orbital make-up of the electronic states", "method": {"name": "r²SCAN, with Löwdin's projections of the states", "program": "our DFT code", "known_error": "In our tests on 61 crystals, our DFT code and VASP agreed within 0.05 eV on a centre and 1 point on a share nine times in ten, but another choice of orbitals often changes a share by 10 to 60% of itself, and typically moves a centre by 0.1 eV, or by 0.3 for an early metal's d and 0.7 for a metal's p."}, "notes": ["Our DFT code projects the states on free atoms' orbitals, made orthogonal by Löwdin's method, and our own script averages over energy, so counts and shares are approximate.", "A shell's centre is the mean energy of the middle 80% of its filled states, over all its element's atoms, and its marks are the means around their 10% and 90% points. Its count includes its share of the bonds, so a formally empty shell has one too.", "Energies are from the Fermi level, and states are counted down to −17 eV. A shell may have gaps between its marks, so its centre is a mean and needn't be a level. Weight in a distant band can pull a mark far out, and the centre too.", "Densities of states are of both spins, and are converged to about 5%, except beside narrow peaks and in dips. Those at the Fermi level are averaged over about 0.1 eV, so beside a steep edge they take in its tail.", "These states are calculated without spin–orbit coupling, which would split Bi 6p and In 5p."], "caution": "Some of these results are doubtful; see the notes after them.", "structure": {"cell": {"a": 6.378, "c": 10.414}, "sites": [["Mg", "2g", 0, 0, 0.2506], ["Mg", "3j", 0.8342, 0.1658, 0], ["Mg", "3k", 0.8338, 0.1662, 0.5], ["Mg", "6n", 0.5027, 0.4973, 0.2458], ["In", "1c", "1/3", "2/3", 0], ["Bi", "1d", "1/3", "2/3", 0.5]], "relaxed_in": "r²SCAN", "starting_structure": "a calculated one, made by putting other elements into a structure from the Materials Project or the Crystallography Open Database and relaxing it with the learned potential PET-OMat"}, "values": {"filled_shells": {"In 5s": {"electrons_per_atom": 1.7, "centre_eV": -5.67, "lower_mark_eV": -7.5, "upper_mark_eV": -1.7}, "In 5p": {"electrons_per_atom": 3.7, "centre_eV": -2.76, "lower_mark_eV": -5.2, "upper_mark_eV": -0.7}, "Bi 6s": {"electrons_per_atom": 1.9, "centre_eV": -11.52, "lower_mark_eV": -11.8, "upper_mark_eV": -6.6}, "Bi 6p": {"electrons_per_atom": 4.6, "centre_eV": -3.42, "lower_mark_eV": -5.5, "upper_mark_eV": -1.0}}, "states_at_the_fermi_level_per_eV_per_atom": 0.35, "mean_states_per_eV_per_atom_in_ranges_from_the_fermi_level": {"−1.5 to 0 eV": 0.36, "−0.3 to 0 eV": 0.36, "0 to 0.3 eV": 0.42, "0 to 1.5 eV": 0.43}, "shares_at_the_fermi_level_percent": {"In 5p": 9, "Bi 6p": 5, "In 5s": 1, "the rest": 85}, "states_at_the_fermi_level_per_eV_per_atom_of_its_element": {"In 5s": 0.078, "In 5p": 0.49, "Bi 6s": 0.011, "Bi 6p": 0.28}}, "ground_state": {"method": "r²SCAN", "program": "our DFT code", "energy_above_hull_meV_per_atom": 39, "magnetic_order": "none"}, "notes_on_the_results": {"notes": ["Within 1.5 eV of the Fermi level the density of states, per eV and atom and averaged over about 0.1 eV, is highest (0.49) at +1.45 eV. Within 1.5 eV of the Fermi level it is lowest (0.34) at −0.95 eV.", "The rest of the states lies in shells that aren't named, such as most elements' outer s, or in no orbital, as between the atoms. At the Fermi level it is so large that the named shells are a poor description. Most metals' empty p shells aren't projected on, so their neighbours' counts and shares take in part of that weight.", "The remaining notes are on the crystal's structure and ground state.", "Another structure of this formula, one from Alexandria in space group P4/mmm, lies 7 meV per atom below the crystal."]}, "run_times": {"this_property": ["Our DFT code, r²SCAN single point with density of states (16 atoms, 196 k-points, 1,008-point k-mesh for the density of states): 40 s on 16 vCPUs (AMD EPYC)."]}}